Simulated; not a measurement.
{"series": "Selective deposition: Mo(PhEt)₂ [bis(ethylbenzene)molybdenum], with no inhibitor, on two surfaces. The first is each member in turn, and the second is amorphous SiO₂ with 4.1 OH per nm²", "what_changes": "the first surface", "about": "These values are gathered from the members' own records, and the series may have further members that aren't given here. A pair of members is compared in the methods that have both. The methods disagree on it if two put it in opposite orders, each by more than any stated margin, and it's otherwise too close to tell if one is within that margin. Signs are counted likewise. A percentage is null where the mean size is within the margin. Agreement between methods doesn't show that they're right.", "quantities": [{"quantity": "the precursor's binding energy on the first clean surface less that on the second, in eV, which is negative where the first binds it more strongly", "methods_and_checks": ["Plane-wave PAW DFT, on periodic slabs. Learned potentials quenched any glass and proposed the poses and paths, and r²SCAN+rVV10 refined the lowest, so it gives the structures, bond lengths and charges. The other functionals' energies are single points on those structures, with hybrids only where the slab has a gap. A lower pose or path may exist, and only a few sorts of first reaction were searched. This method's transition states missed our check against measurements: r²SCAN+rVV10 put 18 of 19, mostly of small molecules on silicon and metals, lower against the gas than experiments do, and was off by 0.38 eV on average (76% of their mean size, or 3.7 decades in a rate at 250 °C), and rev-vdW-DF2 by 0.30 eV (59%). A second check judged r²SCAN+rVV10's mean errors by pass marks that we fixed beforehand. Its measurements are mostly of small molecules, and its desorptions mostly of weakly bound ones, near 200 K. The 55 free-energy barriers to desorption from metals were 22% off, mostly too high, which passes, but is no better than guessing one value for all (rev-vdW-DF2 was 30% off, mostly too low, and misses). Without Au and Ag r²SCAN+rVV10's error is 32%, which would miss. The 31 on bare oxides and graphite were 18% off, which passes (rev-vdW-DF2 was 29% off, and misses). The 20 prefactors of desorption were 1.5 decades off, mostly too high, which only just passes, but is no better than guessing one value for all. The 16 free-energy barriers to a first reaction on metals were 26% off, mostly too low, which misses (rev-vdW-DF2 was 26% off, mostly too low, and misses). The 14 free-energy barriers to a layer's decomposition on metals were 51% off, mostly too high, which misses, and is no better than guessing one value for all (rev-vdW-DF2 was 50% off, and misses). The worst was four times too high, in a perfect layer that left its fragments no free site, and 3 more layers gave no value. The 10 chances that a precursor reacts at a collision were 4.2 decades off, too high in 8, which misses, and is no better than guessing one value for all (rev-vdW-DF2 was 4.0 decades off, too high in 8, and misses). About half of those references are our estimates from the dose that saturates a face, whereas the calculation is for its best site. The 12 chances that H₂ or CH₄ reacts at a collision with a metal were 1.6 decades off, too high in 12, which passes (rev-vdW-DF2 was 1.0 decades off, too high in 10, and passes). The 43 full layers' densities were 27% off, which misses. On metals the outcome was right for 42 of 43 molecules that react on heating, and 18 of 27 that leave whole, which misses. Another 5 of its slowest cases hadn't ended. No rate was checked for a precursor of Mo, Ru or Hf, on a native oxide, or for any precursor on a layer. These are calculated steps on ideal slabs, and no forecast of whether or where a film grows, even where the methods agree. A rule that we built on such steps called 22 of 50 published cases of selective deposition rightly (44%), where always saying “no selectivity” gets 25."], "members": [{"member": "Ru(0001), with a quarter layer of O in hcp hollows (2×2)", "note": "Its binding on O-covered Ru has these doubts. The bound molecule is an ion, with a Bader charge of +0.5 e and no bond to the face. Its periodic images repel it, so a lone one would bind more strongly. The lowest pose, at -2.11 eV in r²SCAN+rVV10, has one of the molecule's own bonds open. It isn't taken as the bound molecule, as a reaction's path opens such a bond on its way. That can be easy, and a molecule that settles in that pose is held more firmly, and may face higher barriers, than is given. Its binding on SiO₂ has these doubts. ", "r²SCAN+rVV10": -0.78, "rev-vdW-DF2": -0.64, "optB88-vdW": -0.56}, {"member": "Si(100)-(2×1), with one Cl on each dimer atom", "note": "Its binding on Cl-terminated Si has these doubts. In r²SCAN+rVV10 both the bound molecule and the face have gained spin, so an electron has probably moved between them, and the binding includes that. Its binding on SiO₂ has these doubts. ", "r²SCAN+rVV10": 0.1, "rev-vdW-DF2": 0.01, "optB88-vdW": 0.11, "HSE06-D3(BJ)": 0.26}, {"member": "Si(100)-(2×1), with one H on each dimer atom", "note": "Its binding on H-terminated Si has these doubts. The bound molecule comes within 2.7 Å of its periodic image, so its energy includes that contact. In r²SCAN+rVV10 the bound molecule closes the slab's gap, so part of an electron has probably moved between them, and the binding may depend more than usual on the cell and the functional. Its binding on SiO₂ has these doubts. Our H-terminated Si(100) is taken to keep all its H, but a dimer's loss of H₂ costs only 2.2 eV on average in r²SCAN+rVV10. So a hot face has some bare dimers, whose reactions are left out, and can outweigh those that are given.", "r²SCAN+rVV10": 0.52, "rev-vdW-DF2": 0.36, "optB88-vdW": 0.49, "HSE06-D3(BJ)": 0.44}, {"member": "TiN(111), with a full layer of NH in the places of the next N", "note": "Its binding on SiO₂ has these doubts. ", "r²SCAN+rVV10": 0.24, "rev-vdW-DF2": 0.23, "optB88-vdW": 0.33}, {"member": "TiN(111), with a full layer of O in the places of the next N, and H on one O in three", "note": "Its binding on SiO₂ has these doubts. Our oxidised TiN ends in a closed, ordered layer, in which each O is bonded to three Ti, with no terminal OH or open Ti. In r²SCAN+rVV10 at 250 °C, eight inhibitors reacted 3 to 26 decades more slowly on it than on our amorphous TiO₂, so a real, disordered oxide on TiN may be far more reactive.", "r²SCAN+rVV10": -0.1, "rev-vdW-DF2": -0.12, "optB88-vdW": -0.05}, {"member": "amorphous MoO₃ with 4.1 OH per nm² (a model of molybdenum's native oxide)", "note": "Its binding on oxidised Mo has these doubts. In r²SCAN+rVV10 both the bound molecule and the face have gained spin, so an electron has probably moved between them, and the binding includes that. The bound molecule is an ion, with a Bader charge of +1.0 e and no bond to the face. D3's coefficients for Mo switch near these structures, by a step of about 0.18 eV for each such atom, so HSE06-D3(BJ)'s values are less sure. The program warned of the electronic state or energy of the bound molecule (changed order). Its binding on SiO₂ has these doubts. ", "r²SCAN+rVV10": -1.85, "rev-vdW-DF2": -1.51, "optB88-vdW": -1.62, "HSE06-D3(BJ)": -2.01}, {"member": "amorphous Si₃N₄ with 4.3 NH₂ and 4.3 NH per nm²", "note": "Its binding on Si₃N₄ has these doubts. The bound molecule comes within 2.7 Å of its periodic image, so its energy includes that contact. Its binding on SiO₂ has these doubts. ", "r²SCAN+rVV10": 0.22, "rev-vdW-DF2": 0.18, "optB88-vdW": 0.22, "HSE06-D3(BJ)": 0.15, "ωB97M-V": 0.18}, {"member": "bare C54-TiSi₂(001)", "note": "Its binding on TiSi₂(001) has these doubts. The bound molecule has a bond far longer than in the gas (Mo–C, by 81%), so it's only loosely called whole. Its binding, and the barriers that count from it, are those of a molecule that has already opened or partly come apart. Its binding on SiO₂ has these doubts. ", "r²SCAN+rVV10": -1.54, "rev-vdW-DF2": -1.54, "optB88-vdW": -1.22}, {"member": "bare Co(0001)", "note": "Its binding on Co(0001) has these doubts. The bound molecule has a bond far longer than in the gas (Mo–C, by 101%), so it's only loosely called whole. Its binding, and the barriers that count from it, are those of a molecule that has already opened or partly come apart. Its binding on SiO₂ has these doubts. ", "r²SCAN+rVV10": -0.75, "rev-vdW-DF2": -0.61, "optB88-vdW": -0.31}, {"member": "bare Cu(111)", "note": "Its binding on Cu(111) has these doubts. The bound molecule is an ion, with a Bader charge of +0.4 e and no bond to the face. Its periodic images repel it, so a lone one would bind more strongly. Its binding on SiO₂ has these doubts. ", "r²SCAN+rVV10": -0.37, "rev-vdW-DF2": -0.27, "optB88-vdW": -0.12}, {"member": "bare Pt(111)", "note": "Its binding on Pt(111) has these doubts. The bound molecule comes within 2.7 Å of its periodic image, so its energy includes that contact. The bound molecule has a bond far longer than in the gas (Mo–C, by 57%), so it's only loosely called whole. Its binding, and the barriers that count from it, are those of a molecule that has already opened or partly come apart. Its binding on SiO₂ has these doubts. ", "r²SCAN+rVV10": -2.5, "rev-vdW-DF2": -1.78, "optB88-vdW": -1.44}, {"member": "bare TiN(100)", "note": "Its binding on SiO₂ has these doubts. ", "r²SCAN+rVV10": -0.01, "rev-vdW-DF2": 0.06, "optB88-vdW": 0.14}, {"member": "wurtzite CoO(0001) with 5.7 bridging OH per nm² (a model of cobalt's native oxide)", "note": "Its binding on oxidised Co has these doubts. Its binding on SiO₂ has these doubts. On the cobalt oxide, rev-vdW-DF2 and optB88-vdW nearly close the slab's gap (to 0.1 and 0.2 eV, against 0.9 in r²SCAN+rVV10 and 2.6 in HSE06-D3(BJ)), so their values there deserve less trust. For two layers' loss by heat they put the products 0.4 to 1.1 eV (18 to 36%) below r²SCAN+rVV10's, where HSE06-D3(BJ) put them 0.3 eV above.", "r²SCAN+rVV10": 0.12, "rev-vdW-DF2": 0.18, "optB88-vdW": 0.23, "HSE06-D3(BJ)": 0.24}]}]}